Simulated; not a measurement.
{"formula": "MgSn(BO3)2", "space_group": "R-3", "property": "point defect", "of": {"defect": "Sn on Mg's site"}, "method": {"name": "HSE06 supercell at one k-point, with the atoms held where r²SCAN left them after a search in PBEsol, and corrected for its size", "program": "VASP 6.6.1, with our DFT code for the band gap and the permittivities, and pydefect 0.10.1 for the correction", "known_error": "This sort of defect wasn't checked systematically, but donors' levels deeper than 0.1 eV were 0.3 eV from measured ones on average, and anion vacancies' 0.5 eV."}, "notes": ["Charges from +2 to 0 were calculated, in a supercell of 110 atoms whose images lie 10.3 Å apart. There, at one mean-value k-point, away from Γ, VASP relaxed ten defect structures with PBEsol, and then, with r²SCAN, the best at each charge that the defect held. A relaxation stops, often at its first step in the second functional, once it is predicted to gain under 4 meV more in the first or 8 meV in the second, and that gain is counted. One that runs out of steps may have up to 50 meV left. The size correction (after Kumagai and Oba) uses a static permittivity of 7.4 to 8.4 by axis.", "VASP then ran HSE06 on three of the defect's structures and on the perfect cell, with the atoms held. Those are the states that were stable in r²SCAN or might become so, and the hybrid hasn't tested any other charge. The valence-band top is the perfect cell's highest level, moved by r²SCAN's step from its k-point to the true top, and the gap of 5.8 eV is HSE06's by our DFT code. These values leave out spin–orbit coupling, which hardly changes the ground state's gap.", "Only the nearest neighbours are listed, so longer bonds may be left out.", "The remaining notes are on the crystal's structure and ground state.", "The gap in r²SCAN is typically 20 to 30% too narrow, by our tests."], "caution": "Some of these results are doubtful; see the notes after them.", "values": {"host_band_gap_eV": 5.84, "stable_charges": [2, 0], "further_charges_may_be_stable": true, "transition_levels": [{"charges": "+2/0", "above_valence_band_eV": 3.91, "below_conduction_band_eV": 1.93}]}, "structure": {"cell": {"a": 4.715, "c": 14.937}, "sites": [["Mg", "3a", 0, 0, 0], ["Sn", "3b", 0, 0, 0.5], ["B", "6c", 0, 0, 0.248], ["O", "18f", 0.0024, 0.2932, 0.2485]], "relaxed_in": "r²SCAN", "starting_structure": "a calculated one from the Materials Project"}, "ground_state": {"method": "r²SCAN", "program": "our DFT code", "energy_above_hull_meV_per_atom": 0, "magnetic_order": "none"}, "notes_on_the_results": {"notes": ["As the Fermi level rises through the gap, the defect's charge goes from +2 to 0. (+2/0) lies 3.91 eV above the valence-band top and 1.93 eV below the conduction-band bottom. It takes more than one electron at once, but there the charge +1 lies 0.08 eV higher, so near that a negative U isn't shown. No negative state was found to be stable in the gap.", "Counting from the valence-band top, the study from r²SCAN's energies, in the same gap, has (+2/0) at 4.01 eV.", "At a charge of +2, it has 6 O at 2.07 Å, where Mg had 6 O at 2.11 Å. At a charge of 0, it has 6 O at 2.34 Å, where Mg had 6 O at 2.11 Å.", "No run was made at a negative charge, since the search stops where PBEsol shows no level of the defect's own for more electrons, so such a state isn't ruled out.", "HSE06 often makes so wide a gap too narrow, by a few tenths of an eV or, in the widest, by over 2 eV, so levels may lie further from one edge or both than is given, and one just inside the true gap may be missed."]}, "run_times": {"this_property": ["Our DFT code, r²SCAN single point (10 atoms, 100 k-points): 6 s on 4 vCPUs (AMD EPYC).", "Our DFT code, HSE06 single point with band energies (10 atoms, 4×4×4 k-mesh, bands at 1 k-point): 15 s on 16 vCPUs (AMD EPYC).", "Our DFT code, r²SCAN single point with band energies (10 atoms, 200 k-points, bands at 4 k-points): 8 s on 4 vCPUs (AMD EPYC).", "Our DFT code, r²SCAN DFPT Γ-point phonons, permittivity and Born charges with their ground state (10 atoms, 100 k-points, further k-points of its own for the field's response): 16 s on 16 vCPUs (AMD EPYC).", "pydefect, finite-size charge corrections, 10 runs: 2 to 4 s each on 4 vCPUs, summing to 24 s.", "Its runs, timed or not, include those on the perfect crystal, and the semilocal search for the defect's structures."]}}